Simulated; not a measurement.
{"formula": "Rb2CuCl4", "space_group": "Cmce", "property": "the elastic constants, and the bulk, shear and Young's moduli", "method": {"name": "small strains, starting from the crystal as relaxed in revTPSS", "program": "VASP 6.6.1", "run_in": "revTPSS", "as_run": ["VASP strained the relaxed crystal, in revTPSS."], "in_general": "The cell is strained slightly along each independent direction, its atoms are relaxed, and the elastic constants are read from the stresses, in the ground state's own method and magnetic order. The moduli are Hill's means for a dense polycrystal at 0 K. They say how a perfect crystal gives at first, and nothing of when it yields or breaks. Our DFT code, VASP or ABINIT gives the forces and stresses, and our own scripts fit the constants to them. Outside our DFT code they also relax the atoms, and they correct VASP's stress for its cutoff."}, "notes": ["VASP strained the relaxed crystal, in revTPSS."], "caution": "Some of these results are doubtful; see the notes after them.", "values": {"bulk_modulus_in_GPa": 14, "shear_modulus_in_GPa": 8, "Young's_modulus_in_GPa": 20}, "structure": {"cell": {"a": 15.791, "b": 7.176, "c": 7.175}, "sites": [["Rb", "8d", 0.3627, 0, 0], ["Cu", "4a", 0, 0, 0], ["Cl", "8d", 0.1491, 0, 0], ["Cl", "8f", 0, 0.2263, 0.2264]], "relaxed_in": "revTPSS", "starting_structure": "a measured one from the Crystallography Open Database"}, "notes_on_the_results": {"notes": ["Elastic constants in GPa (atoms relaxed under strains of about 1%, x along a and y in the plane of a and b): C₁₁ = 32.6, C₁₂ = 8.8, C₁₃ = 8.8, C₂₂ = 24.3, C₂₃ = 7.2, C₃₃ = 24.5, C₄₄ = 12.7, C₅₅ = 5.3, C₆₆ = 5.2.", "A polycrystal, by Hill's mean: bulk modulus 14.4 GPa, shear modulus 7.9 GPa, Young's modulus 20.0 GPa, Poisson's ratio 0.27.", "The constants are rough, as the moments change abruptly under strain."], "on_the_method": {"caveats": ["The constants are rough, as the moments change abruptly under strain."]}}, "run_times": {"this_calculation": ["The learned potential PET-OMat, finite-difference Hessian to precondition DFT's relaxation, 7 runs (14 atoms): 9 to 10 s each on 4 vCPUs, summing to 69 s.", "VASP, revTPSS relaxation in a fixed cell for the elastic constants, 7 runs (14 atoms, 8×8×8 k-mesh, spin-polarised): from 21 min (2 steps) to 4.7 h (3 steps) on 32 vCPUs (AMD EPYC), summing to 9.9 h.", "VASP, revTPSS single point for the elastic constants (14 atoms, 8×8×8 k-mesh, spin-polarised): 29 min on 16 vCPUs (AMD EPYC).", "Together these used 325 vCPU-hours."]}}